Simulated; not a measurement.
{"formula": "BaSF6", "space_group": "C2", "property": "lattice thermal conductivity", "of": {"temperature_K": 300}, "method": {"name": "harmonic phonons by finite displacements in r²SCAN", "program": "Our DFT code for the forces and phonopy 4.13 for the interpolation, with our own scripts for the force constants and sums", "known_error": "In our tests of r²SCAN, 11 of 136 crystals with a measured structure had an imaginary mode, and in 7 crystals whose lowest mode was at 20i to 73i cm⁻¹, VASP's lay within 9 cm⁻¹ of it."}, "notes": ["Wavevectors q are in the reciprocal axes of the conventional cell. After ≡ comes the shortest equivalent one.", "The remaining notes are on the crystal's structure and ground state.", "The gap of a halide in r²SCAN is typically 25 to 35% too narrow, by our tests."], "caution": "The crystal's structure or ground state is in some doubt; see the notes after the results.", "structure": {"cell": {"a": 6.283, "b": 7.353, "c": 5.308, "beta": 100.02}, "sites": [["Ba", "2a", 0, 0, 0], ["S", "2b", 0, 0.5464, 0.5], ["F", "4c", 0.0593, 0.395, 0.7152], ["F", "4c", 0.1763, 0.7127, 0.8575], ["F", "4c", 0.2327, 0.0294, 0.5523]], "relaxed_in": "r²SCAN", "starting_structure": "a calculated one from the Alexandria database"}, "values": {"conductivity_W_per_m_K": null}, "ground_state": {"method": "r²SCAN", "program": "our DFT code", "energy_above_hull_meV_per_atom": 119, "magnetic_order": "none"}, "notes_on_the_results": {"notes": ["No conductivity was calculated, since the Boltzmann equation needs every phonon to be real.", "There are imaginary modes at 5 of the 10 wavevectors that were calculated. The lowest calculated mode is 60i cm⁻¹ at q = (1, 0, 1/2) ≡ (0, 1, 1/2). It has 90% of its kinetic energy on F. F moves furthest. So the crystal would distort at 0 K, unless zero-point motion prevents it. Heat can make such a structure stable, which harmonic phonons can't show.", "The remaining notes are on the crystal's structure and ground state.", "The crystal's relaxation moved far from the starting structure."]}, "run_times": {"this_property": ["Our DFT code, r²SCAN single point, 114 runs: from 8 s (8 atoms, 96 k-points) to 28 s (16 atoms, 48 k-points) on 4 vCPUs (AMD EPYC), summing to 33 min.", "Our DFT code, r²SCAN single point, 50 runs (32 atoms, 24 k-points): 8 to 16 s each on 16 vCPUs (AMD EPYC), summing to 8.9 min.", "Our DFT code, r²SCAN DFPT permittivity and Born charges with their ground state (8 atoms, 81 k-points, further k-points of its own for the field's response): 11 s on 16 vCPUs (AMD EPYC).", "phonopy, phonon spectrum and thermal properties from given force constants (8 atoms): 3 s on 4 vCPUs (AMD EPYC).", "phonopy, phonon density of states from given force constants (8 atoms): 2 s on 4 vCPUs (AMD EPYC).", "Together these used 4.6 vCPU-hours."]}}